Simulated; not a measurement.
{"formula": "Sc3ZnAl", "space_group": "Cmcm", "property": "relaxed structure and formation energy", "method": {"name": "r²SCAN", "program": "dft", "known_error": "On alloys and other crystals with few anions or none in our tests, it missed measured formation enthalpies by 0.05 eV per atom and volumes by 1.5% on average. Its competing phases and elements may have used any of our builds. Put on one zero, their energies agreed within 0.13 meV per atom in nine of ten, but about one magnetic run in fifty ended in another state."}, "notes": ["A learned potential took the relaxation's first steps, and DFT finished it. No distortion of lower symmetry was looked for, except any that an order of spins or orbitals brings, so the crystal may be unstable against one.", "The hull is built from a list of measured and predicted phases of these elements, in the same method. Most of those were relaxed by a learned potential and then loosely by DFT, which in a few left the potential's cell as it was.", "In our tests the cohesive energies of 22 transition metals missed by 0.4 eV per atom on average, and a compound carries its elements' errors in proportion.", "The states at the Fermi level are averaged over about 0.1 eV.", "A label such as Sc1 counts that element's sites, in the structure's order.", "The formation energy is relative to hcp Sc (ferromagnetic in r²SCAN, unlike the real metal; the moments lower that metal by about 40 meV per Sc atom), hcp Zn and fcc Al.", "Our list of phases has no other structure of this formula, so none was compared.", "r²SCAN can give a metal moments that are too large, or that the real one lacks, and can choose the wrong order."], "structure": {"cell": {"a": 4.777, "b": 17.759, "c": 4.776}, "sites": [["Sc", "4c", 0, 0.0597, 0.25], ["Sc", "4c", 0, 0.2496, 0.25], ["Sc", "4c", 0, 0.4386, 0.25], ["Zn", "4c", 0, 0.6543, 0.25], ["Al", "4c", 0, 0.8452, 0.25]], "relaxed_in": "r²SCAN", "before_relaxation": {"source": "a calculated one from the Alexandria database", "space_group": "Cmcm", "cell": {"a": 4.676, "b": 18.664, "c": 4.676}, "sites": [["Sc", "4c", 0, 0.0627, 0.25], ["Sc", "4c", 0, 0.2497, 0.25], ["Sc", "4c", 0, 0.4362, 0.25], ["Zn", "4c", 0, 0.6578, 0.25], ["Al", "4c", 0, 0.8427, 0.25]]}}, "values": {"formation_energy_eV_per_atom": -0.348, "energy_above_hull_meV_per_atom": 41, "cohesive_energy_eV_per_atom": 3.78, "band_gap_eV": 0.0, "states_at_fermi_level_per_eV_per_atom": 0.61, "unenhanced_sommerfeld_coefficient_mJ_per_K2_per_mol_of_atoms": 1.43, "density_g_per_cm3": 3.73, "volume_Å3_per_atom": 20.26, "magnetic_order": "ferromagnetic", "kind_of_order_is_decided_in_this_method": true, "net_moment_μB_per_formula_unit": 1.29, "dimensions_of_bonding": 3, "is_polar": false, "nearest_neighbours_Å": {"Sc–Zn": 2.9, "Sc–Al": 2.91}, "neighbours": {"Sc1": "2 Zn at 2.92 Å, 2 Al at 2.92 Å and 9 Sc at 3.19 to 3.38 Å", "Sc2": "4 Al (2 at 2.92 and 2 at 2.93 Å), 4 Zn (2 at 2.93 and 2 at 2.94 Å) and 6 Sc (1 at 3.36, 1 at 3.37 and 4 at 3.38 Å)", "Sc3": "2 Zn at 2.90 Å, 2 Al at 2.91 Å and 9 Sc at 3.21 to 3.38 Å", "Zn": "8 Sc at 2.90 to 2.94 Å [cube]", "Al": "8 Sc (2 at 2.91, 4 at 2.92 and 2 at 2.93 Å) [cube]"}, "shortest_distances_of_other_pairs_Å": {"Zn–Al": 3.38}, "lowest_mixture_of_other_formulas": [{"formula": "Sc2Al", "space_group": "P6_3/mmc", "share_of_atoms": 0.6, "formation_energy_eV_per_atom": -0.376, "structure_is_from": "the Materials Project"}, {"formula": "ScZn", "space_group": "Pm-3m", "share_of_atoms": 0.4, "formation_energy_eV_per_atom": -0.407, "structure_is_from": "the Materials Project"}], "energy_above_that_mixture_meV_per_atom": 41}, "run_times": {"relaxation_and_ground_state": ["The learned potential PET-MAD, first guess at the structure, which DFT may not use (10 atoms): 11 s on 4 vCPUs (AMD EPYC).", "r²SCAN single point, 4 runs (10 atoms): from 12 s (48 k-points, spin-polarised) to 24 s (224 k-points, spin-polarised, light settings) on 4 vCPUs (AMD EPYC), summing to 71 s.", "r²SCAN single point, 16 runs (spin-polarised): from 9 s (10 atoms, 256 k-points, light settings) to 62 s (40 atoms, 56 k-points, light settings) on 16 vCPUs (AMD EPYC), summing to 8.0 min.", "r²SCAN relaxation, 2 runs (spin-polarised): 21 s (10 atoms, 196 k-points, 6 steps) and 25 s (20 atoms, 224 k-points, 5 steps) on 16 vCPUs (AMD EPYC).", "r²SCAN single point, 3 runs (10 atoms, 224 k-points, spin-polarised, light settings): 99 s to 2.7 min each on 4 vCPUs (AMD EPYC), summing to 6.8 min.", "r²SCAN single point, 4 runs (20 atoms, spin-polarised, light settings): from 36 s (112 k-points) to 56 s (128 k-points) on 16 vCPUs (AMD EPYC), summing to 3.0 min.", "r²SCAN single point with band energies (10 atoms, 448 k-points, bands at 202 k-points, spin-polarised): 29 s on 16 vCPUs (AMD EPYC).", "Together these used 3.8 vCPU-hours."]}}